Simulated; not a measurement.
{"formula": "Mg2FeRuGe2", "space_group": "Ibam", "property": "band gap", "method": {"name": "HSE06, without phonons or spin–orbit coupling", "program": "dft", "known_error": "In our tests HSE06 closed several narrow gaps, of up to 0.3 eV, and an optical one of 0.75 eV. A zero can also be false where the real crystal has a lower symmetry."}, "notes": ["The remaining notes are on the crystal's structure and ground state.", "r²SCAN puts the magnetic metals Cr, Fe and Co too low in energy beside many of their compounds, so one that has been made can seem unstable, most of all where that element is among its competing phases.", "r²SCAN can give a metal moments that are too large, or that the real one lacks, and can choose the wrong order."], "caution": "The crystal's structure or ground state is in some doubt; see the notes after the results.", "values": {"band_gap_eV": 0.0}, "structure": {"cell": {"a": 5.492, "b": 12.565, "c": 5.798}, "sites": [["Mg", "8j", 0.2476, 0.3381, 0], ["Fe", "4a", 0, 0, 0.25], ["Ru", "4b", 0.5, 0, 0.25], ["Ge", "8j", 0.2495, 0.1184, 0]], "relaxed_in": "r²SCAN", "starting_structure": "a calculated one from the Alexandria database"}, "ground_state": {"method": "r²SCAN", "program": "dft", "energy_above_hull_meV_per_atom": 45, "band_gap_eV": 0.0, "magnetic_order": "antiferromagnetic"}, "notes_on_the_results": {"notes": ["The remaining notes are on the crystal's structure and ground state.", "Against the structure on which the magnetic orders were first compared, the lowest one's relaxation strains the crystal by up to 1.3% and shifts atoms by up to 0.04 Å."]}, "run_times": {"this_property": ["HSE06 single point with band energies (12 atoms, 75 k-points, bands at 9 k-points, spin-polarised): 1.9 min on 16 vCPUs (AMD EPYC).", "HSE06 single point (12 atoms, 75 k-points, spin-polarised): 61 s on 16 vCPUs (AMD EPYC).", "Together these used 46 vCPU-minutes."]}}